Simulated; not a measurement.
{"formula": "RhSn", "space_group": "P6/mmm", "property": "orbital make-up of the electronic states", "method": {"name": "r²SCAN, with Löwdin's projections of the states", "program": "our DFT code", "known_error": "In our tests on 61 crystals, our DFT code and VASP agreed within 0.05 eV on a centre and 1 point on a share nine times in ten, but another choice of orbitals often changes a share by 10 to 60% of itself, and typically moves a centre by 0.1 eV, or by 0.3 for an early metal's d and 0.7 for a metal's p."}, "notes": ["Our DFT code projects the states on free atoms' orbitals, made orthogonal by Löwdin's method, and our own script averages over energy, so counts and shares are approximate.", "A shell's centre is the mean energy of the middle 80% of its filled states, over all its element's atoms, and its marks are the means around their 10% and 90% points. Its count includes its share of the bonds, so a formally empty shell has one too.", "Energies are from the Fermi level, and states are counted down to −12 eV, or −17 for Sn 5s and Sn 5p. A shell may have gaps between its marks, so its centre is a mean and needn't be a level. Weight in a distant band can pull a mark far out, and the centre too.", "Densities of states are of both spins, and are converged to about 5%, except beside narrow peaks and in dips. Those at the Fermi level are averaged over about 0.1 eV, so beside a steep edge they take in its tail.", "The rest of the states lies in shells that aren't named, such as most elements' outer s, or in no orbital, as between the atoms. Most metals' empty p shells aren't projected on, so their neighbours' counts and shares take in part of that weight.", "These states are calculated without spin–orbit coupling, which would split Sn 5p."], "caution": "The crystal's structure or ground state is in some doubt; see the notes after the results.", "values": {"filled_shells": {"Rh 4d": {"electrons_per_atom": 8.4, "centre_eV": -2.66, "lower_mark_eV": -4.9, "upper_mark_eV": -0.9}, "Sn 5s": {"electrons_per_atom": 1.4, "centre_eV": -7.9, "lower_mark_eV": -9.8, "upper_mark_eV": -3.2}, "Sn 5p": {"electrons_per_atom": 2.4, "centre_eV": -3.66, "lower_mark_eV": -6.7, "upper_mark_eV": -1.0}}, "states_at_the_fermi_level_per_eV_per_atom": 0.27, "mean_states_per_eV_per_atom_in_ranges_from_the_fermi_level": {"−1.5 to 0 eV": 0.94, "−0.3 to 0 eV": 0.28, "0 to 0.3 eV": 0.29, "0 to 1.5 eV": 0.49}, "shares_at_the_fermi_level_percent": {"Sn 5p": 46, "Rh 4d": 45, "Sn 5s": 5, "the rest": 4}, "states_at_the_fermi_level_per_eV_per_atom_of_its_element": {"Rh 4d": 0.24, "Sn 5s": 0.026, "Sn 5p": 0.25}}, "structure": {"cell": {"a": 5.583, "c": 4.311}, "sites": [["Rh", "3f", 0.5, 0, 0], ["Sn", "1a", 0, 0, 0], ["Sn", "2d", "1/3", "2/3", 0.5]], "relaxed_in": "r²SCAN", "starting_structure": "a calculated one from the Alexandria database"}, "ground_state": {"method": "r²SCAN", "program": "our DFT code", "energy_above_hull_meV_per_atom": 18, "magnetic_order": "none"}, "notes_on_the_results": {"notes": ["Within 1.5 eV of the Fermi level the density of states, per eV and atom and averaged over about 0.1 eV, is highest (1.94) at −1.25 eV. It stays above half of that from −1.48 to −0.73 eV. Within 1.5 eV of the Fermi level it is lowest (0.27) at the Fermi level.", "The remaining notes are on the crystal's structure and ground state.", "The crystal lies 18 meV per atom above another structure of this formula, one built by analogy with a form of RhGe, in space group Pnma."]}, "run_times": {"this_property": ["Our DFT code, r²SCAN single point with density of states (6 atoms, 8×8×8 k-mesh, 2,940-point k-mesh for the density of states): 42 s on 4 vCPUs (Intel Xeon)."]}}